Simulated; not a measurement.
{"formula": "C14H28MnN6O4S2", "space_group": "P-1", "property": "magnetocrystalline anisotropy and orbital moments", "method": {"name": "r²SCAN with spin–orbit coupling, in the projected form, by second variation", "program": "dft", "known_error": "On insulators with first-row d³ or high-spin d⁵ ions in our tests, it missed the measured anisotropy by up to 0.35 meV per magnetic atom. On eight of those in the DFT code, second variation missed by up to 0.13 meV, which was half of that crystal's measured value, and gave the wrong sign for one with a tiny anisotropy. r²SCAN has no unique form for spins that can tilt. On 60 random magnets with small cells, in the DFT code but with older PAW data and coarser k-meshes, the spin–orbit part in its multicollinear form, which we trust less, differed from the projected form's by a median of 21%, and had the other sign for 6. In the projected form, second variation came within 10% of self-consistent runs for 56 of the 58 of those that had both."}, "notes": ["These values belong to the calculated collinear order, which may well not be the real one, and another order would have others.", "The anisotropy is for 0 K, and includes the dipolar energy.", "The remaining notes are on the crystal's structure and ground state.", "Without a U, the gap in r²SCAN+rVV10 of a compound with moments on an open d shell can be several times too narrow.", "r²SCAN+rVV10 can choose the wrong magnetic order, or give one to a crystal that really has none."], "caution": "Some of these results are doubtful; see the notes after them.", "structure": {"cell": {"a": 6.981, "b": 9.315, "c": 9.637, "alpha": 80.36, "beta": 66.6, "gamma": 63.79}, "sites": [["N", "2i", 0.2314, 0.8562, 0.379], ["N", "2i", 0.2532, 0.3719, 0.8924], ["N", "2i", 0.2953, 0.8478, 0.8227], ["H", "2i", 0.0425, 0.4447, 0.7657], ["H", "2i", 0.0638, 0.7145, 0.5134], ["H", "2i", 0.0476, 0.7987, 0.2946], ["H", "2i", 0.1161, 0.5936, 0.7981], ["H", "2i", 0.3212, 0.438, 0.6648], ["H", "2i", 0.3377, 0.6652, 0.5195], ["H", "2i", 0.2783, 0.1816, 0.0358], ["H", "2i", 0.1, 0.8381, 0.6146], ["H", "2i", 0.2878, 0.0222, 0.4616], ["H", "2i", 0.2753, 0.5383, -0.0008], ["H", "2i", 0.5289, 0.4289, 0.8492], ["H", "2i", 0.5376, 0.8507, 0.3734], ["H", "2i", 0.4008, 1.0015, 0.2615], ["H", "2i", 0.5539, 0.6669, -0.0249], ["Mn", "1a", 0, 0, 0], ["C", "2i", 0.1542, 0.8649, 0.2705], ["C", "2i", 0.178, 0.4672, 0.7734], ["C", "2i", 0.1796, 0.7629, 0.5141], ["C", "2i", 0.2077, 0.2454, 0.9485], ["C", "2i", 0.373, 0.9375, 0.3676], ["C", "2i", 0.3835, 0.4203, 0.9454], ["C", "2i", 0.4649, 0.7556, 0.7365], ["O", "2i", 0.0944, 0.2003, 0.9077], ["O", "2i", 0.1956, 0.9403, 0.1508], ["S", "2i", 0.3012, 0.3729, 0.3805]], "relaxed_in": "r²SCAN+rVV10", "starting_structure": "a measured one from the Crystallography Open Database"}, "values": {"anisotropy_constant_MJ_per_m3": 0.0013, "anisotropy_energy_meV_per_magnetic_atom": 0.0042, "easy_axis": "[1 −0.05 −0.39]", "hard_axis": "[0.35 −0.15 1]", "direction_is_clear_of_the_known_error": false, "spin_magnetisation_T": 0.11}, "ground_state": {"method": "r²SCAN+rVV10", "program": "dft", "energy_above_hull_meV_per_atom": 161, "magnetic_order": "ferromagnetic", "kind_of_order_is_decided_in_this_method": false}, "notes_on_the_results": {"notes": ["Spin–orbit coupling is added to the collinear state by second variation. In r²SCAN the spin moments within atomic spheres are Mn 4.21 μB. Without spin–orbit coupling, and on a rough k-mesh, the gap is about 3.0 eV.", "The easiest direction comes out as [1 −0.05 −0.39]. Spins along [−0.49 1 0.07] cost 0.0042 meV per magnetic atom more, and along [0.35 −0.15 1], the hardest, 0.0107. The barrier between the first two is K = 0.0013 MJ/m³. K is less than semilocal functionals usually miss by in an insulator, so which direction is easier isn't settled.", "In meV per magnetic atom, the energy along [−0.49 1 0.07] less that along [1 −0.05 −0.39] is made of +0.0013 from spin–orbit coupling in second variation and +0.0029 from the dipolar fields between the atoms (without a sample's shape). Half the change in each element's spin–orbit energy is N −0.0003, H +0.0000, Mn +0.0012, C +0.0002, O +0.0009, S −0.0006. That splits what two elements cause together equally between them, and would add up to the first part if second order were exact.", "Orbital moments projected on orthogonalised (Löwdin) atomic orbitals are all under 0.002 μB.", "The anisotropy field 2|K|/M would be 0.0293 T and the hardness 0.36, but no field, magnetic hardness or energy product is given as a value, since K's sign isn't settled.", "The dipolar part is summed over the spin density of the run without spin–orbit coupling. It leaves out each atom's field on itself, taking an atom to be all the points that lie nearest to it.", "In its projected form, r²SCAN sees the spin density only along the direction that is being tested, so a tilt of the spins away from that direction has no exchange field.", "The finest k-mesh has 144 points, with a smearing of 0.05 eV. The directions are compared by their free energies at that smearing. The PAW data and the cutoff, of 594 eV, are the defaults of the DFT code.", "The remaining notes are on the crystal's structure and ground state.", "Its volume ends 11% smaller than in the measured structure from which it began. The calculation leaves out thermal and zero-point expansion.", "The magnetic order is undecided, since the lowest states are too close to rank with confidence.", "The gap depends on the order: in r²SCAN+rVV10 and on the same k-points, another state, with opposed spins and no net moment, has a gap that is 0.06 eV wider."]}, "run_times": {"this_property": ["r²SCAN single point (55 atoms, 18 k-points, spin-polarised): 22 s on 4 vCPUs (Intel Xeon).", "NumPy and SciPy, dipolar sum over the spin density: 62 s on 4 vCPUs (Intel Xeon).", "r²SCAN single point with force-theorem magnetic anisotropy, continued from the converged state, 2 runs (55 atoms, 18 k-points, spin-polarised): 77 s and 3.7 min (144-point k-mesh for the non-self-consistent bands) on 4 vCPUs (Intel Xeon).", "Together these used 26 vCPU-minutes."]}}